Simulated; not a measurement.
{"formula": "Co2Al2Ge", "space_group": "P-3m1", "property": "electron–phonon coupling and superconductivity", "method": {"name": "Harmonic phonons and their coupling to the electrons by linear response in r²SCAN, without spin–orbit coupling, and then the isotropic Eliashberg equations, with an assumed μ* of 0.13, the conventional value (arXiv:cond-mat/9604124), which we take at the phonons' root mean square energy", "program": "dft", "known_error": "In our tests on 39 superconductors it gave 0.3 to 5.5 times the measured transition temperature, and typically 1.3 times, on 20 its λ was typically 1.5 times the value inferred from experiment, and a few metals that hardly superconduct, or don't, got transitions of up to 12 K."}, "notes": ["The mesh of phonons stands for a supercell 12 Å wide. The electrons' smearing of 0.4 eV, with which the phonons were calculated, can hide a weak charge-density wave. For the sums over the Fermi surface, the phonons and their coupling were interpolated onto a much denser mesh.", "With an eighth of the points on the mesh for the Fermi surface, λ comes out within 1%. The full mesh's density of states is within 3% of the converged one. The phonons' own mesh wasn't refined. At q = (0.5, 0, 0) and q = (0.5, 0, 0.5) in the reciprocal axes of the cell that is given, where a distortion would double the primitive cell, the phonons are merely interpolated, so an instability there could be missed.", "A transition temperature of zero means that none was found down to 0.1 K.", "The remaining notes are on the crystal's structure and ground state.", "r²SCAN puts the magnetic metals Cr, Fe and Co too low in energy beside many of their compounds, so one that has been made can seem unstable, most of all where that element is among its competing phases."], "values": {"electron_phonon_coupling_lambda": 0.22, "lambda_by_the_element_that_moves": {"Co": 0.1, "Al": 0.07, "Ge": 0.06}, "three_lowest_branches_share_of_lambda_percent": 31, "most_strongly_coupled_share_of_the_zone_that_gives_half_of_lambda_percent": 46, "superconducting_temperature_K": 0.0, "superconducting_temperature_at_other_mu_star_K": {"0.10": 0, "0.16": 0}, "superconducting_temperature_anisotropic_K": 0.0, "sommerfeld_coefficient_with_phonon_enhancement_mJ_per_K2_per_mol_of_formula_units": 8.3, "states_of_both_spins_at_fermi_level_per_eV_per_atom": 0.57, "plasma_energy_eV": 4.8, "root_mean_square_fermi_speed_1e6_m_per_s": 0.45, "coupling_weighted_logarithmic_mean_phonon_energy_meV": 24, "coupling_weighted_root_mean_square_phonon_energy_meV": 27, "lambda_times_mean_square_phonon_energy_meV2": 160, "phonon_energy_below_which_half_of_lambda_lies_meV": 25, "highest_phonon_energy_meV": 50}, "structure": {"cell": {"a": 3.944, "c": 4.907}, "sites": [["Co", "2d", "1/3", "2/3", 0.1412], ["Al", "2d", "1/3", "2/3", 0.6409], ["Ge", "1a", 0, 0, 0]], "relaxed_in": "r²SCAN", "starting_structure": "a calculated one from the Alexandria database"}, "ground_state": {"method": "r²SCAN", "program": "dft", "energy_above_hull_meV_per_atom": 122, "magnetic_order": "none"}, "run_times": {"this_property": ["r²SCAN single point, 2 runs (5 atoms): 6 s (144 k-points) and 13 s (1,690 k-points) on 4 vCPUs (Intel Xeon).", "r²SCAN relaxation (5 atoms, 800 k-points, 3 steps): 12 s on 4 vCPUs (Intel Xeon).", "r²SCAN DFPT electron–phonon coupling with its ground state, Boltzmann resistivity and Eliashberg equations (5 atoms, 486 k-points, 18-point q-mesh, 9,216-point fine k- and q-mesh): 23 min on 16 vCPUs (Intel Xeon).", "Together these used 6.3 vCPU-hours."]}}